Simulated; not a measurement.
{"material": "amorphous Sn₅₀Ga₂₁Al₁₅Zn₁₄ oxide", "family": "amorphous oxide semiconductors", "design": {"base": "Sn", "second": "Zn", "second_percent": 14, "third": "Al", "third_percent": 15, "fourth": "Ga", "fourth_percent": 21}, "nominal_atomic_percent": {"Al": 5.6, "Ga": 7.84, "O": 62.69, "Sn": 18.66, "Zn": 5.22}, "method": "One cell of this glass, which learned potentials quenched from the melt and DFT then relaxed. One cell's values scatter about the glass's. Springs kept the hot anions from pairing. So fast a quench leaves more disorder than a real glass has, and the composition may really crystallise or unmix. VASP then calculated the cells in r²SCAN+rVV10 at one k-point, without spin. A cell counts as relaxed if no force is over 0.15 eV/Å. A learned potential proposes how the ions follow a strain or a field, and directions in which it slides are pinned. That can leave one cell's modulus a fifth too high. The moduli are Voigt's averages, an upper bound. Neighbours are counted within 1.32 times the cation's usual distance to its three nearest anions, and their means are over the cations. The mean bond length averages each kind of bond's median. The formation energy is from the elements' crystals and molecules, whose runs had their own cutoff and k-meshes, with no correction. The electrons' responses are plain r²SCAN's. ε∞ is from our DFT code, by perturbation theory on a 3×3×3 mesh, with the cells as VASP had relaxed them. The ions' part of κ is VASP's, with Born charges from a finite field at one k-point. The spectrum is VASP's, of independent electrons on a 3×3×3 mesh, with the empty bands raised by HSE06's shift. Tauc's line is fitted where α is 30,000 to 200,000 per cm, and no gap is given where it ends well below the cells' lowest transitions. The index is at 633 nm, from our DFT code's ε∞, with that spectrum's dispersion.", "check_against_measurements": {"summary": "Against measurements on dense films and bulk glasses of oxides and oxynitrides, this method's mean error, and its root-mean-square error in a change, were: density 1% low and 5% (45 cases); Young's modulus 18% low and 21% (29 cases); index 1% high and 3% (34 cases); dielectric constant κ 3% low and 37% (76 cases); Tauc gap 13% low and 23% (31 cases, and 1 with no value). Over amorphous materials of all sorts, they were 1% high and 2% for 50 bond lengths, and 1% high and 13% for 53 coordination numbers. No formation energy or thermal conductivity was compared. Those cases had ε∞ from VASP's finite field at one k-point, so the index and κ with our DFT code's ε∞ haven't been compared with measurements.", "properties": {"density": {"bar": "met", "least_change_taken_as_resolved": "12%"}, "Young's modulus": {"bar": "missed, with an error in a change of 21% (23% among films), against a bar of 11% and 64% for predicting no change", "least_change_taken_as_resolved": "26%"}, "refractive index": {"bar": "missed, with an error in a change of 4.1% among films, against a bar of 3.5% and 19% for predicting no change", "least_change_taken_as_resolved": "7%"}, "dielectric constant κ": {"bar": "missed, with an error in a change of 37% (45% among films), against a bar of 15% and 90% for predicting no change", "least_change_taken_as_resolved": "57%"}, "mean bond length": {"bar": "missed, with an error in a change of 2.7% among films, against a bar of 2% and 22% for predicting no change", "least_change_taken_as_resolved": "4%"}, "mean coordination number": {"bar": "missed, with an error in a change of 13% (15% among films), against a bar of 10% and 69% for predicting no change", "least_change_taken_as_resolved": "17%"}}}, "atoms_in_the_cell": {"Al": 6, "Ga": 8, "O": 64, "Sn": 19, "Zn": 5}, "density_g_per_cm3": 5.898, "youngs_modulus_gpa": 126.532, "mean_coordination": 5.184, "mean_bond_length_angstrom": 1.986, "formation_energy_ev_per_atom": -1.992, "static_dielectric_constant": 14.406, "refractive_index": 2.045, "bulk_modulus_gpa": 118.36, "shear_modulus_gpa": 47.863, "electronic_dielectric_constant": 4.014, "hse06_gap_between_levels_at_gamma_ev": 2.574, "failures": [], "structure_from_the_learned_potential": {"cubic_cell_side_angstrom": 10.689, "positions_angstrom": {"Al": [[2.926, 9.231, 1.444], [4.618, 2.41, 4.341], [7.655, 8.008, 10.272], [3.731, 8.597, 6.919], [9.311, 3.155, 2.098], [10.582, 6.059, 5.12]], "Ga": [[2.409, 5.475, 7.033], [5.966, 4.559, 2.211], [1.148, 1.095, 0.408], [4.507, 0.841, 7.391], [6.412, 1.729, 9.628], [9.223, 2.275, 9.462], [4.947, 9.516, 9.909], [2.21, 7.636, 9.141]], "O": [[5.051, 3.086, 2.7], [0.542, 8.587, 8.958], [10.466, 0.019, 1.505], [0.901, 0.787, 4.807], [5.139, 5.457, 0.712], [6.103, 8.387, 4.225], [4.835, 10.005, 6.501], [2.787, 2.906, 4.02], [1.505, 5.846, 9.089], [3.287, 4.114, 7.925], [2.943, 0.942, 8.524], [3.938, 5.174, 5.763], [7.481, 3.245, 9.29], [10.638, 7.347, 1.053], [8.917, 6.999, 3.997], [9.053, 2.561, 5.851], [3.754, 8.745, 8.774], [3.976, 1.967, 5.97], [9.896, 4.647, 1.042], [7.654, 9.476, 2.595], [7.028, 8.713, 8.612], [0.895, 2.208, 7.145], [8.339, 8.116, 6.554], [5.959, 6.058, 3.297], [7.725, 10.585, 5.548], [0.358, 5.721, 3.445], [3.355, 8.381, 5.012], [4.753, 0.771, 3.544], [6.088, 3.185, 5.196], [7.927, 6.479, 9.315], [2.572, 7.234, 7.323], [5.66, 5.439, 8.527], [9.36, 5.212, 6.068], [1.582, 2.831, 10.21], [5.261, 2.494, 8.111], [7.328, 4.117, 1.133], [2.056, 4.866, 1.143], [9.966, 10.294, 7.054], [2.666, 7.721, 0.327], [2.025, 9.794, 6.666], [1.143, 4.874, 5.874], [1.798, 9.994, 0.207], [7.79, 6.979, 1.223], [0.461, 7.661, 5.595], [4.304, 10.196, 0.849], [5.561, 0.22, 8.928], [6.013, 8.323, 0.183], [9.939, 9.685, 4.261], [2.059, 9.701, 2.948], [6.639, 0.974, 0.774], [8.666, 1.596, 3.106], [8.048, 0.978, 8.735], [5.186, 7.443, 6.543], [2.63, 1.545, 1.532], [0.023, 0.809, 9.557], [3.208, 5.736, 3.295], [6.79, 5.321, 6.253], [4.802, 2.544, 10.613], [0.339, 2.869, 2.722], [10.063, 3.834, 8.93], [4.216, 7.981, 2.32], [8.702, 9.409, 10.626], [9.187, 2.1, 0.623], [8.568, 4.377, 3.263]], "Sn": [[6.85, 6.921, 7.513], [9.511, 0.908, 4.845], [1.354, 9.296, 4.762], [7.956, 4.108, 5.129], [4.547, 6.749, 4.643], [3.468, 6.279, 1.374], [0.616, 4.629, 10.319], [7.964, 10.124, 7.529], [5.205, 4.113, 6.92], [6.256, 7.965, 2.183], [4.706, 1.347, 1.586], [10.68, 9.108, 0.203], [8.437, 0.333, 1.468], [3.342, 2.739, 9.304], [6.839, 4.929, 10.099], [1.712, 4.297, 3.099], [8.16, 8.756, 4.544], [9.435, 6.241, 2.215], [1.028, 0.373, 7.884]], "Zn": [[4.831, 9.903, 4.594], [10.415, 8.293, 7.229], [1.592, 1.207, 3.075], [10.411, 3.767, 6.986], [2.083, 2.349, 5.732]]}}, "structure_relaxed_by_dft": {"cubic_cell_side_angstrom": 10.679, "positions_angstrom": {"Al": [[2.928, 9.222, 1.444], [4.615, 2.402, 4.341], [7.656, 7.998, 10.264], [3.727, 8.588, 6.908], [9.31, 3.15, 2.111], [10.529, 6.081, 5.086]], "Ga": [[2.399, 5.463, 6.977], [5.968, 4.55, 2.224], [1.152, 1.093, 0.408], [4.51, 0.832, 7.384], [6.418, 1.737, 9.622], [9.227, 2.279, 9.454], [4.944, 9.502, 9.896], [2.205, 7.621, 9.121]], "O": [[5.044, 3.08, 2.701], [0.533, 8.588, 8.935], [10.464, 0.012, 1.511], [0.906, 0.776, 4.813], [5.129, 5.448, 0.713], [6.098, 8.377, 4.224], [4.858, 9.982, 6.499], [2.793, 2.903, 4.02], [1.501, 5.836, 9.082], [3.279, 4.115, 7.912], [2.943, 0.932, 8.525], [3.944, 5.155, 5.743], [7.484, 3.259, 9.28], [10.609, 7.338, 1.029], [8.92, 6.99, 4.001], [9.047, 2.56, 5.855], [3.745, 8.736, 8.758], [3.97, 1.948, 5.962], [9.884, 4.636, 1.046], [7.643, 9.47, 2.59], [7.019, 8.691, 8.608], [0.899, 2.211, 7.156], [8.331, 8.101, 6.548], [5.969, 6.056, 3.303], [7.7, 10.58, 5.541], [0.359, 5.758, 3.419], [3.357, 8.375, 5.004], [4.749, 0.767, 3.538], [6.082, 3.173, 5.198], [7.927, 6.465, 9.315], [2.564, 7.222, 7.296], [5.654, 5.43, 8.525], [9.344, 5.222, 6.07], [1.573, 2.828, 10.205], [5.261, 2.491, 8.101], [7.33, 4.101, 1.14], [2.05, 4.849, 1.164], [9.935, 10.306, 7.033], [2.653, 7.71, 0.328], [2.036, 9.787, 6.658], [1.136, 4.858, 5.792], [1.811, 9.983, 0.194], [7.776, 6.969, 1.226], [0.457, 7.656, 5.59], [4.309, 10.189, 0.852], [5.586, 0.21, 8.907], [6.011, 8.307, 0.182], [9.927, 9.67, 4.255], [2.043, 9.676, 2.937], [6.636, 0.98, 0.777], [8.67, 1.591, 3.114], [8.052, 0.984, 8.725], [5.178, 7.431, 6.544], [2.629, 1.544, 1.531], [0.017, 0.795, 9.55], [3.209, 5.749, 3.306], [6.774, 5.326, 6.233], [4.792, 2.552, 10.6], [0.34, 2.881, 2.763], [10.067, 3.843, 8.919], [4.209, 7.979, 2.306], [8.698, 9.401, 10.61], [9.197, 2.1, 0.631], [8.562, 4.375, 3.27]], "Sn": [[6.846, 6.907, 7.509], [9.507, 0.9, 4.859], [1.359, 9.283, 4.759], [7.947, 4.101, 5.131], [4.557, 6.745, 4.647], [3.455, 6.266, 1.377], [0.615, 4.631, 10.322], [7.918, 10.126, 7.521], [5.199, 4.107, 6.917], [6.244, 7.959, 2.178], [4.702, 1.355, 1.582], [10.679, 9.107, 0.193], [8.435, 0.336, 1.467], [3.327, 2.738, 9.292], [6.824, 4.925, 10.105], [1.708, 4.316, 3.147], [8.15, 8.748, 4.538], [9.418, 6.233, 2.203], [1.023, 0.365, 7.877]], "Zn": [[4.837, 9.9, 4.592], [10.369, 8.282, 7.218], [1.596, 1.218, 3.081], [10.405, 3.779, 6.977], [2.079, 2.341, 5.729]]}}, "run_times": ["r²SCAN response to a field in our DFT code, 4 runs (99 to 102 atoms): 24 to 31 s each on one H100."]}